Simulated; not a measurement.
{"formula": "C7H6AuCl3N2", "space_group": "Cc", "property": "effective masses", "method": {"name": "r²SCAN+rVV10 without spin–orbit coupling or phonons, as the bare bands' conductivity masses, averaged over each edge's carriers at 300 K", "program": "The DFT code and BoltzTraP2 26.3.1"}, "notes": ["A carrier's mass is the harmonic mean over directions.", "The distance to the next band is the least at one k-point, among the states within 0.1 eV of the edge.", "A density-of-states mass gives the effective density of states at 300 K, and can lie under the conductivity mass where a band isn't parabolic.", "Spin–orbit coupling on its heavy atoms can change the masses markedly.", "Coordinates of k are in the reciprocal axes of the conventional cell."], "caution": "The crystal's structure or ground state is in some doubt; see the notes after the results.", "values": {"electron_mass_mₑ": 3.4, "electron_masses_by_direction_mₑ": {"at 9° from c": 1.9, "along b": 4.5, "at 9° from the normal to the bc plane": 7.8}, "electron_density_of_states_mass_mₑ": 4.4, "effective_density_of_conduction_states_at_300_K_per_cm3": 2.3e+20, "conduction_bottom_at": "near k = (0.29, 0, −0.48)", "distance_to_the_next_conduction_band_eV": 0.0, "hole_mass_mₑ": 6.3, "hole_masses_by_direction_mₑ": {"at 2° from c": 2.5, "along b": 19, "at 2° from the normal to the bc plane": 37}, "hole_density_of_states_mass_mₑ": 5.6, "effective_density_of_valence_states_at_300_K_per_cm3": 3.3e+20, "valence_top_at": "zone-boundary point k = (0, 1, 0)", "distance_to_the_next_valence_band_eV": 0.21}, "structure": {"cell": {"a": 8.335, "b": 20.826, "c": 6.397, "beta": 114.71}, "sites": [["Au", "4a", -0.0022, 0.1967, 0.0025], ["C", "4a", 0.0514, 0.4824, 0.9576], ["C", "4a", 0.0943, 0.0391, 0.7873], ["C", "4a", 0.1148, 0.1044, 0.7598], ["C", "4a", 0.2395, 0.0008, 0.3504], ["C", "4a", 0.2781, 0.1302, 0.7942], ["C", "4a", 0.4047, 0.0248, 0.8893], ["C", "4a", 0.4239, 0.0906, 0.8597], ["N", "4a", 0.1664, 0.4459, 0.0129], ["N", "4a", 0.4665, 0.3533, 0.204], ["H", "4a", 0.0517, 0.3898, 0.3889], ["H", "4a", 0.2249, 0.0519, 0.3699], ["H", "4a", 0.2916, 0.1812, 0.7732], ["H", "4a", 0.3492, 0.3785, 0.1412], ["H", "4a", 0.4628, 0.3193, 0.0856], ["H", "4a", 0.4665, 0.4802, 0.2592], ["Cl", "4a", 0.0651, 0.2464, 0.3477], ["Cl", "4a", 0.0839, 0.286, 0.8653], ["Cl", "4a", 0.3951, 0.3911, 0.6272]], "relaxed_in": "r²SCAN+rVV10", "starting_structure": "a measured one from the Crystallography Open Database"}, "ground_state": {"method": "r²SCAN+rVV10", "program": "dft", "energy_above_hull_meV_per_atom": 261, "magnetic_order": "none"}, "notes_on_the_results": {"notes": ["The remaining notes are on the crystal's structure and ground state.", "In our tests on crystals of molecules, so narrow a gap in r²SCAN+rVV10 was typically 25 to 40% narrower than HSE06's."], "on_the_method": {"known_error": "We have no test on crystals of molecules or on bands as narrow as its electrons' and holes', whose masses depend strongly on the functional, and whose real carriers often hop as small polarons."}}, "run_times": {"this_property": ["r²SCAN+rVV10 single point with band energies, 6 runs (38 atoms, 20 k-points): from 9 s (bands at 1 k-point) to 4.2 min (bands at 320 k-points) on 16 vCPUs (Intel Xeon), summing to 10 min.", "BoltzTraP2, band interpolation and Boltzmann transport (38 atoms, 7 bands, 267 irreducible k-points): 6 s on 4 vCPUs (AMD EPYC).", "Together these used 2.7 vCPU-hours."]}}